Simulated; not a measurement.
{"formula": "ZnTa2O6", "space_group": "P4_2/mnm", "property": "lattice thermal conductivity", "of": {"temperature_K": 300}, "method": {"name": "the phonons' Boltzmann equation with three-phonon, four-phonon and isotope scattering, and wave-like tunnelling between branches, on forces from r²SCAN", "program": "The DFT code, phono3py 4.13 and FourPhonon 1.3, with our own scripts for the force constants", "known_error": "In our test of r²SCAN near 300 K on 7 crystals with such strongly damped phonons, it was typically a factor of 1.4 from the measured value, and mostly too low."}, "notes": ["The crystal is taken as perfectly ordered, and any mixing of its elements on one kind of site, as in a solid solution, would usually lower the conductivity, and greatly if their masses differ widely.", "The conductivity is a mean over directions, for the perfect lattice as it is at 0 K, whether or not that survives to this temperature.", "The force constants were fitted to the forces in 66 randomly displaced supercells, with Born charges found by perturbation theory with r²SCAN.", "The strongest bonds set the cubic forces' share, which says little of a loosely held atom.", "The carriers' medians are weighted by the heat that each mode carries, and that of the free path needn't be the product of the other two. These medians follow whichever modes still carry the heat, so more scattering can raise them.", "Branches are counted from the lowest at each wavevector.", "The phonons' mesh has 405 wavevectors, and a listed mode's share of the heat is that of all its equivalent wavevectors together. The modes nearest Γ also stand for the longer waves that the mesh misses, so their shares, and those of the lowest frequencies, depend on the mesh.", "Tunnelling between branches is in the conductivity, and is left out of the shares of the heat and of the medians. Tunnelling isn't calculated again for any figure in grains, with one isotope or without four-phonon scattering.", "The grains' walls are taken to scatter every phonon.", "Wavevectors q are in the reciprocal axes of the conventional cell.", "The values leave out spin–orbit coupling.", "The remaining notes are on the crystal's structure and ground state.", "In a wide-gap oxide of Ti, V, Nb, Ta, Mo or W, the gap in r²SCAN is typically 0 to 15% below the measured edge of absorption, by our tests."], "caution": "Some of these results are doubtful; see the notes after them.", "structure": {"cell": {"a": 4.739, "c": 9.188}, "sites": [["Zn", "2a", 0, 0, 0], ["Ta", "4e", 0, 0, 0.332], ["O", "4f", 0.3109, 0.3109, 0], ["O", "8j", 0.2957, 0.2957, 0.323]], "relaxed_in": "r²SCAN", "starting_structure": "a calculated one from the Materials Cloud three-dimensional crystals database, as copied in the data set Massive Atomic Diversity"}, "values": {"conductivity_W_per_m_K": 4.4, "conductivity_by_axis_W_per_m_K": {"a": 4.6, "b": 4.6, "c": 4.1}, "isotopically_pure_conductivity_W_per_m_K": 4.4, "conductivity_in_100_nm_grains_W_per_m_K": 3.5, "lattice_thermal_diffusivity_mm2_per_s": 1.6, "isochoric_heat_capacity_MJ_per_m3_K": 2.77, "heat_carriers": {"median_free_path_nm": 11, "median_speed_km_per_s": 2.8, "median_lifetime_ps": 4.0, "percent_of_heat_capacity_that_carries_half_the_heat": 1.4}, "frequency_below_which_heat_is_carried_cm-1": {"50%": 68, "90%": 272}, "percent_of_heat_by_frequency_cm-1": {"0 to 50": 33, "50 to 100": 33, "100 to 150": 11, "150 to 200": 5, "200 to 250": 4, "250 to 300": 5, "300 to 350": 1, "350 to 400": 2, "over 400": 4}, "percent_of_heat_by_branch": {"1": 19, "2": 11, "3": 14, "4": 10, "5": 11, "6": 2, "7 to 54": 34}, "modes_that_carry_the_most_heat": [{"branch": 1, "at": "q = (1/9, 0, 0)", "equivalent_wavevectors": 4, "frequency_cm-1": 24, "speed_km_per_s": 3.0, "lifetime_ps": 61, "percent_of_heat": 5.6}, {"branch": 5, "at": "q = (1/9, 0, 1/5)", "equivalent_wavevectors": 8, "frequency_cm-1": 65, "speed_km_per_s": 5.8, "lifetime_ps": 7.7, "percent_of_heat": 4.4}, {"branch": 1, "at": "q = (1/9, 0, 1/5)", "equivalent_wavevectors": 8, "frequency_cm-1": 33, "speed_km_per_s": 2.8, "lifetime_ps": 29, "percent_of_heat": 3.8}, {"branch": 1, "at": "q = (1/9, 1/9, 0)", "equivalent_wavevectors": 4, "frequency_cm-1": 25, "speed_km_per_s": 2.1, "lifetime_ps": 82, "percent_of_heat": 3.1}, {"branch": 5, "at": "q = (0, 0, 1/5)", "equivalent_wavevectors": 2, "frequency_cm-1": 49, "speed_km_per_s": 6.6, "lifetime_ps": 15, "percent_of_heat": 3.0}, {"branch": 3, "at": "q = (2/9, 1/9, 0)", "equivalent_wavevectors": 8, "frequency_cm-1": 51, "speed_km_per_s": 4.7, "lifetime_ps": 10, "percent_of_heat": 2.9}, {"branch": 4, "at": "q = (1/9, 0, 0)", "equivalent_wavevectors": 4, "frequency_cm-1": 43, "speed_km_per_s": 5.4, "lifetime_ps": 9.0, "percent_of_heat": 2.7}, {"branch": 2, "at": "q = (1/9, 0, 0)", "equivalent_wavevectors": 4, "frequency_cm-1": 36, "speed_km_per_s": 4.5, "lifetime_ps": 12, "percent_of_heat": 2.5}], "heat_capacity_weighted_anharmonic_linewidth_percent_of_frequency": 4.3, "cubic_forces_at_classical_thermal_displacements_percent_of_harmonic": 15, "four_phonon_percent_of_heat_carrying_phonons_scattering": 14, "tunnelling_percent_of_conductivity": 15}, "ground_state": {"method": "r²SCAN", "program": "dft", "energy_above_hull_meV_per_atom": 7, "magnetic_order": "none"}, "notes_on_the_results": {"notes": ["The conductivity would be 17% higher without four-phonon scattering, and unchanged in the relaxation-time approximation.", "Our own correction for the longest sound waves, which phono3py's mesh samples poorly, gives 11% of the conductivity.", "At 300 K its phonons are strongly damped. Heat then also shifts their frequencies, which is left out, and can change the value by a third or more.", "A separate calculation of its harmonic spectrum, by frozen waves, found no imaginary mode at its own wavevectors.", "The remaining notes are on the crystal's structure and ground state.", "The crystal lies 7 meV per atom above another structure of this formula, a measured one (COD 2002311) in space group Pbcn."]}, "run_times": {"this_property": ["Drawing of randomly displaced supercells: 1 s on 4 vCPUs (AMD EPYC).", "r²SCAN single point, 20 runs: from 18 s to 29 s (both of those: 54 atoms, 2×2×2 k-mesh) on 4 vCPUs (AMD EPYC), summing to 8.0 min.", "r²SCAN single point, 50 runs: from 10 s (72 atoms, 6 k-points) to 24 s (90 atoms, 2×2×2 k-mesh) on 16 vCPUs, summing to 13 min.", "r²SCAN DFPT permittivity and Born charges with their ground state (18 atoms, 75 k-points, 75-point k-mesh for the density and further k-points of its own for the field's response): 8 s on 16 vCPUs (AMD EPYC).", "phono3py and FourPhonon, phonon Boltzmann transport with three-phonon scattering and randomly sampled four-phonon processes, after a fit of force constants to given forces (18 atoms, 405 three-phonon q-points): 2.4 min on 16 vCPUs (AMD EPYC).", "Together these used 4.6 vCPU-hours."]}}